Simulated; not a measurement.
{"step": "SiBr* → Br* + Si*", "face": "Mo(321)", "about": "Part of a network of reactions for the thermal atomic layer deposition of Mo on itself. The slab was cut from the crystal at rev-vdW-DF2's lattice (a = 3.149 Å), and is 8.2 Å thick, with its lowest 45% of atoms held. It has narrow (110) terraces, between close-packed steps. In rev-vdW-DF2's tests of this slab with Cl, CO and an adatom, a finer k-mesh than the energies' moved an energy of adsorption by up to 0.02 eV (0.9%), a wider cell (where the site was the same) by 0.010 eV (0.5%), and more held layers by 0.007 eV (0.4%), where the percentages are of those energies' mean size.", "method": "Plane-wave PAW DFT in our DFT code. rev-vdW-DF2 made the structures and vibrations, from starts that learned potentials proposed, and r²SCAN+rVV10, optB88-vdW and RPBE are single points on those structures. optB88-vdW is close kin to rev-vdW-DF2, so their agreement shows little, and RPBE has no dispersion, so it binds large fragments too weakly. A star marks what is adsorbed. Each fragment is alone in its cell on a clean face, where a film that grows is crowded and rough. Energies are electronic, with no zero-point energy unless they say so. The slab is Mo66, with its lowest 30 atoms held, in a cell of 1.11 nm² by 25 Å, with a dipole correction. Its k-mesh is 2×2 shifted for structures and 3×3 for energies, which are extrapolated from a Gaussian smearing of 0.2 eV. Each energy had a search for lower electronic states. rev-vdW-DF2's also tested for a magnet, and the other methods have spin only where it found one. Wavenumbers are with the slab held still, so by the reduced mass the stretch of a bond to one of its atoms is too low, by up to about half where that atom is much the lighter. Reactants and products are each at their lowest found, and apart, from runs that aren't among those timed here. Atoms count as bonded within 1.22 times the sum of their covalent radii plus 0.1 Å, and hollows of different stacking aren't told apart.", "search": "The learned potential PET-MAD began 18 scans and 40 guesses with the bonds half made, and refined the lowest, which it also tried at 24 other places. Another learned potential climbed from 32 copies of the lowest tops. DFT tried 3 of the lowest paths, and a lower one may exist. Moves between sites and conformers are taken to be faster than the step. One calculator jumped between all these structures, which is the likely cause of any warning on its trajectory's energy.", "known_errors": ["Against 15 barriers of small molecules on Ru, Rh, Ir and NiAl, derived from measurements (three are those of functionals that match molecular beams, one of them RPBE), the mean absolute error was 0.41 eV (46% of the mean size) in rev-vdW-DF2, 0.50 (55%) in r²SCAN+rVV10, 0.35 (39%) in optB88-vdW and 0.16 (18%) in RPBE. On average rev-vdW-DF2 put the 7 from the gas 0.56 eV (77%) too low, the 5 splittings on the surface 0.29 eV (31%) too low and the 3 recombinations 0.28 eV (22%) too high. In rev-vdW-DF2, 29 differences between them of over 0.2 eV (0.87 on average) were 58% off, and 86% had the right sign. So rev-vdW-DF2 missed our pass mark (0.2 eV and 25%, with differences under 50% off and 85% right in sign). RPBE met it. Trends between faces are barely tested. No measured case had a halogen, a precursor or a large ligand, or was on Mo or a silicide.", "A random 162 steps were searched again on PET-MAD alone, about three times as hard and from another seed. In rev-vdW-DF2 its top was over 0.1 eV lower (about 14% of a typical barrier) in 24, and that much higher in 11. Only 10 of the lower ones were converged saddles that lead to the products, and those were at most 0.5 eV lower.", "As a test of the program alone, VASP made r²SCAN+rVV10 single points on the same structures for 1099 steps of smaller fragments without spin. Its barriers differed from our DFT code's by a mean 0.004 eV (0.6% of their mean size), and by at most 0.03."], "outcome": "The top is a saddle that was converged on DFT's forces, with a negative curvature along its mode. DFT relaxations from its two sides gave the structures before and after it. Those could stop at 0.05 eV/Å, so either may be a shelf and no true minimum. The saddle's mode hardly changes the reacting Si–Br distance, so it's mainly another motion, such as a turn, a slide or an approach to the slab.", "top_above_the_reactants_eV": {"rev-vdW-DF2": 0.2, "r²SCAN+rVV10": 0.21, "optB88-vdW": 0.2, "RPBE": 0.35, "range": "0.15 eV, 62% of their mean size (0.01 eV without RPBE)"}, "reaction_energy_eV": {"rev-vdW-DF2": -2.18, "r²SCAN+rVV10": -2.37, "optB88-vdW": -2.13, "RPBE": -1.94, "range": "0.43 eV, 20% of their mean size (0.24 eV without RPBE)", "signs": "agree"}, "rates": {"about": "By transition-state theory, at kT/h over the highest in free energy of the top and the two sides, with no tunnelling, diffusion or count of equivalent paths. Where two fragments meet, a constant is per site, and is to be multiplied by both coverages. The adsorbate's atoms vibrate harmonically on a rigid slab, with imaginary modes and those under 50 cm⁻¹ raised to that, which understates the entropy of what is loosely bound.", "°C": [200, 300, 400], "forward": {"rev-vdW-DF2_zero_point_change_to_the_top_eV": -0.01, "rev-vdW-DF2_prefactor_over_the_top_at_300_°C_per_s": "1.8e+12", "log10_rate_constant_per_s": {"rev-vdW-DF2": [10.2, 10.5, 10.8], "r²SCAN+rVV10": [10.0, 10.4, 10.7], "optB88-vdW": [10.2, 10.6, 10.8], "RPBE": [8.5, 9.2, 9.7], "range": [1.7, 1.4, 1.1], "range_without_RPBE": [0.2, 0.2, 0.1]}}, "backward": {"rev-vdW-DF2_zero_point_change_to_the_top_eV": 0.0, "rev-vdW-DF2_prefactor_over_the_top_at_300_°C_per_s": "3.7e+12", "log10_rate_constant_per_s": {"rev-vdW-DF2": [-12.8, -8.4, -5.3], "r²SCAN+rVV10": [-14.9, -10.1, -6.7], "optB88-vdW": [-12.2, -7.9, -4.8], "RPBE": [-11.8, -7.5, -4.5], "range": [3.1, 2.6, 2.2], "range_without_RPBE": [2.7, 2.2, 1.9]}}}, "in_rev-vdW-DF2": {"apart": {"SiBr*": "Si to 4 Mo", "Br*": "Br to 2 Mo", "Si*": "Si to 6 Mo"}, "along_the_path": {"before": {"eV_against_the_top_on_the_structures_mesh": -0.2, "parting_Si1–Br2_Å": 2.26, "bonded": "Si to 4 Mo"}, "top": {"eV_against_the_top_on_the_structures_mesh": 0.0, "parting_Si1–Br2_Å": 2.32, "bonded": "Si to 4 Mo"}, "after": {"eV_against_the_top_on_the_structures_mesh": -0.86, "parting_Si1–Br2_Å": 4.12, "bonded": "Si to 4 Mo; Br to 3 Mo"}}, "at_the_top": {"bonds_to_the_slab_Å": {"Si1–Mo(s)": [2.41, 2.54, 2.69, 2.99]}, "own_bonds_Å": {"Si1–Br2": 2.32}, "bader_charge_e": -0.46, "bader_charges_e": {"Si1": 0.14, "Br2": -0.6}, "work_function_eV": {"clean": 4.45, "with_it": 4.68}, "d_band_centre_of_the_bonded_atoms_when_clean_eV": -0.18, "largest_move_of_a_slab_atom_Å": 0.11, "wavenumbers_cm-1": "41i 28 96 139 245 413", "structure_Å": "Si1 0.00 0.00 1.40; Br2 -2.01 -0.10 2.55; Mo(s) -1.36 0.28 -0.73; Mo(s) 0.69 -1.58 -0.66; Mo(s) -0.31 2.64 0.04; Mo(s) 1.79 0.83 0.02"}}, "run_times": ["a search for a fragment's poses with the learned potential PET-MAD (68 atoms): 122 s on 16 vCPUs (AMD EPYC).", "a search for a step's saddles with the learned potential PET-MAD (68 atoms): 378 s on 16 vCPUs (AMD EPYC).", "rev-vdW-DF2 search for a saddle and its ends in our DFT code, with the learned potential PET-MAD choosing the steps (68 atoms): 822 s on 16 vCPUs (AMD EPYC).", "rev-vdW-DF2 relaxation of a slab in our DFT code (66 atoms): 29 s on 16 vCPUs (AMD EPYC).", "rev-vdW-DF2 single point on a slab in our DFT code, with a search for lower electronic states, 3 runs (66 to 68 atoms): 16 to 300 s each on 16 vCPUs (AMD EPYC).", "r²SCAN+rVV10 single point on a slab in our DFT code, with a search for lower electronic states, 2 runs (66 to 68 atoms): 117 to 157 s each on 16 vCPUs (AMD EPYC).", "optB88-vdW single point on a slab in our DFT code, with a search for lower electronic states, 2 runs (66 to 68 atoms): 36 to 63 s each on 16 vCPUs (AMD EPYC).", "RPBE single point on a slab in our DFT code, with a search for lower electronic states, 2 runs (66 to 68 atoms): 34 to 53 s each on 16 vCPUs (AMD EPYC).", "searches for saddles and their ends with a learned potential, and not DFT (68 atoms): 19 s on one shared H100.", "rev-vdW-DF2 force constants of an adsorbate by finite differences in our DFT code (68 atoms): 785 s on 16 vCPUs (Intel Xeon)."]}